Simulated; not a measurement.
{"formula": "Y2PtCu3Ge4", "space_group": "P-4m2", "property": "relaxed structure and formation energy", "method": {"name": "r²SCAN", "program": "dft", "known_error": "On alloys and other crystals with few anions or none in our tests, it missed measured formation enthalpies by 0.05 eV per atom and volumes by 1.5% on average. Its competing phases and elements may have used any of our builds. Put on one zero, their energies agreed within 0.13 meV per atom in nine of ten, but about one magnetic run in fifty ended in another state."}, "notes": ["A learned potential took the relaxation's first steps, and DFT finished it. No distortion of lower symmetry was looked for, except any that an order of spins or orbitals brings, so the crystal may be unstable against one.", "The values with spin–orbit coupling rest on a further run, with no atom moved. All the others leave it out.", "The hull is built from a list of measured and predicted phases of these elements, in the same method. Most of those were relaxed by a learned potential and then loosely by DFT, which in a few left the potential's cell as it was.", "In our tests the cohesive energies of 22 transition metals missed by 0.4 eV per atom on average, and a compound carries its elements' errors in proportion.", "The states at the Fermi level are averaged over about 0.1 eV.", "A label such as Cu1 counts that element's sites, in the structure's order.", "The formation energy is relative to hcp Y (ferromagnetic in r²SCAN, unlike the real metal; the moments lower that metal by about 40 meV per Y atom), fcc Pt, fcc Cu and diamond Ge.", "Our list of phases has no other structure of this formula, so none was compared."], "structure": {"cell": {"a": 4.134, "c": 10.053}, "sites": [["Y", "2g", 0, 0.5, 0.2507], ["Pt", "1a", 0, 0, 0], ["Cu", "1b", 0.5, 0.5, 0], ["Cu", "2g", 0, 0.5, 0.6299], ["Ge", "1c", 0.5, 0.5, 0.5], ["Ge", "1d", 0, 0, 0.5], ["Ge", "2g", 0, 0.5, 0.8624]], "relaxed_in": "r²SCAN", "before_relaxation": {"source": "a calculated one from the Alexandria database", "space_group": "P-4m2", "cell": {"a": 4.159, "c": 10.187}, "sites": [["Y", "2g", 0, 0.5, 0.2493], ["Pt", "1a", 0, 0, 0], ["Cu", "1b", 0.5, 0.5, 0], ["Cu", "2g", 0, 0.5, 0.6314], ["Ge", "1c", 0.5, 0.5, 0.5], ["Ge", "1d", 0, 0, 0.5], ["Ge", "2g", 0, 0.5, 0.8623]]}}, "values": {"formation_energy_eV_per_atom": -0.601, "energy_above_hull_meV_per_atom": 50, "cohesive_energy_eV_per_atom": 4.71, "band_gap_eV": 0.0, "states_at_fermi_level_per_eV_per_atom": 0.31, "unenhanced_sommerfeld_coefficient_mJ_per_K2_per_mol_of_atoms": 0.73, "density_g_per_cm3": 8.26, "volume_Å3_per_atom": 17.18, "magnetic_order": "none", "formation_energy_with_spin_orbit_eV_per_atom": -0.597, "band_gap_with_spin_orbit_eV": 0.0, "states_at_fermi_level_with_spin_orbit_per_eV_per_atom": 0.31, "dimensions_of_bonding": 3, "is_polar": false, "nearest_neighbours_Å": {"Cu–Ge": 2.34, "Pt–Ge": 2.49, "Y–Ge": 3.14}, "neighbours": {"Y": "8 Ge (4 at 3.14 and 4 at 3.25 Å), 6 Cu (4 at 3.16 and 2 at 3.26 Å) and 2 Pt at 3.26 Å", "Pt": "4 Ge at 2.49 Å, 4 Cu at 2.92 Å and 4 Y at 3.26 Å", "Cu1": "4 Ge at 2.49 Å, 4 Pt at 2.92 Å and 4 Y at 3.26 Å", "Cu2": "5 Ge (1 at 2.34 and 4 at 2.44 Å) and 4 Y at 3.16 Å", "Ge1 and Ge2": "4 Cu at 2.44 Å, 4 Ge at 2.92 Å and 4 Y at 3.25 Å [distorted cuboctahedron]", "Ge3": "3 Cu (1 at 2.34 and 2 at 2.49 Å), 2 Pt at 2.49 Å and 4 Y at 3.14 Å"}, "shortest_distances_of_other_pairs_Å": {"Cu–Cu": 3.92}, "lowest_mixture_of_other_formulas": [{"formula": "YCu2Ge2", "space_group": "I4/mmm", "share_of_atoms": 0.667, "formation_energy_eV_per_atom": -0.552, "structure_is_from": "the Materials Project"}, {"formula": "Y2Pt3CuGe4", "space_group": "P-4m2", "share_of_atoms": 0.333, "formation_energy_eV_per_atom": -0.85, "structure_is_from": "Alexandria"}], "energy_above_that_mixture_meV_per_atom": 50}, "notes_on_the_results": {"notes": ["No lower state came from starting with parallel spins."]}, "run_times": {"relaxation_and_ground_state": ["The learned potential PET-MAD, first guess at the structure, which DFT may not use (10 atoms): 14 s on 4 vCPUs (AMD EPYC).", "r²SCAN single point, 5 runs (10 atoms): from 16 s (196 k-points, light settings) to 36 s (576 k-points) on 4 vCPUs (Intel Xeon), summing to 2.1 min.", "r²SCAN relaxation, 2 runs (10 atoms, 5 steps): 7 s (256 k-points) and 17 s (576 k-points) on 16 vCPUs (AMD EPYC).", "r²SCAN single point with band energies (10 atoms, 256 k-points, bands at 144 k-points): 10 s on 16 vCPUs (AMD EPYC).", "r²SCAN single point with density of states (10 atoms, 147 k-points, 1,176-point k-mesh for the density of states): 40 s on 4 vCPUs (Intel Xeon).", "r²SCAN+SOC single point with density of states (10 atoms, 147 k-points, 1,176-point k-mesh for the density of states): 39 s on 16 vCPUs (Intel Xeon).", "Together these used 32 vCPU-minutes."]}}